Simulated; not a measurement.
{"formula": "V6FePd", "space_group": "Pm-3", "property": "altermagnetism and spin splitting", "method": {"name": "r²SCAN", "program": "dft", "known_error": "Its classing of a given order agreed with a second analysis for all 137 antiferromagnets in our tests, so it is as sure as the calculated order and structure."}, "notes": ["In the calculated order, spins are opposed in all of the Fe–Fe pairs at 4.72 Å and in none at 6.67 Å. The real crystal's pattern can be another.", "The remaining notes are on the crystal's structure and ground state.", "r²SCAN puts the magnetic metals Cr, Fe and Co too low in energy beside many of their compounds, so one that has been made can seem unstable, most of all where that element is among its competing phases.", "r²SCAN can give a metal moments that are too large, or that the real one lacks, and can choose the wrong order."], "values": {"is_altermagnet": false, "largest_spin_moment_within_a_sphere_μB": 1.96}, "structure": {"cell": {"a": 4.717}, "sites": [["V", "6f", 0.2436, 0, 0.5], ["Fe", "1a", 0, 0, 0], ["Pd", "1b", 0.5, 0.5, 0.5]], "relaxed_in": "r²SCAN", "starting_structure": "a guess, made by putting other elements into another crystal's structure, and relaxing or resizing it with learned potentials"}, "ground_state": {"method": "r²SCAN", "program": "dft", "energy_above_hull_meV_per_atom": 9, "magnetic_order": "antiferromagnetic"}, "notes_on_the_results": {"notes": ["It isn't an altermagnet, since a translation takes one spin's atoms to the other's, which makes the two spins' bands the same at every k-point. None of the orders that were searched is one."]}}